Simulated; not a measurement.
{"material": "LaSc₀.₅In₀.₅O₃/Ba₀.₅Pb₀.₅ZrO₃ on LaSc₀.₅In₀.₅O₃(001)", "family": "junctions of perovskite oxides", "design": {"substrate": "LaSc0.5In0.5O3", "face": "001", "first": "LaSc0.5In0.5O3", "second": "Ba0.5Pb0.5ZrO3"}, "junction": "LaSc₀.₅In₀.₅O₃/Ba₀.₅Pb₀.₅ZrO₃ on LaSc₀.₅In₀.₅O₃(001)", "structure": "perovskite", "substrate": "LaSc₀.₅In₀.₅O₃", "face": "(001)", "method": {"program": "dft", "version": "0.2.0 for most permittivities and relaxations of superlattices", "settings": "PAW at 520 eV. Each layer is relaxed in r²SCAN as a strained bulk crystal. Its band edges are those of a dielectric-dependent hybrid, which is PBE0 with its share of exact exchange set once to the inverse of the layer's electronic permittivity in r²SCAN. r²SCAN adds the shifts from a finer k-mesh and from spin–orbit coupling. The potentials at the atoms of an r²SCAN superlattice line up the two layers, whose middles are held while the interfaces relax, and the barriers are the mean of its two interfaces'."}, "check_against_measurements": {"summary": "The barrier for holes was compared with five measured junctions (Schafranek et al., 2011; Treske et al., 2015; Baniecki et al., 2017; Kim et al., 2019; Hoffmann et al., 2026), which are too few for a verdict. Two of the five are photoemission values that their authors think 0.3 and 0.4 eV too small, and two more junctions were left out since laboratories disagree. Its mean error was 0.58 eV in a value, more than the measured values' mean size of 0.34 eV, and 0.43 eV in a change between two junctions, which beats predicting no change (0.73 eV) only through one of the five. Two barriers calculated as 1.1 eV were measured as 0.16 and 0.30 eV, and one calculated as −0.54 eV as 0.15 eV. HSE06, which hadn't been chosen beforehand, did better on the same five, with 0.37 eV in a value and 0.16 eV in a change. The barrier for electrons did worse than predicting no change, with a mean error of 1.2 eV on six junctions, whose values were derived from valence offsets and gaps, or from tunnelling fits that their authors call underestimates (Kim et al., 2017 and 2019; Cho et al., 2021). Alloys and the gaps are unchecked.", "properties": {"barrier for holes": {"bar": "missed, with too few cases, an error in a change of 0.43 eV, against a bar of 0.35 and 0.73 for predicting no change, and an error in a value of 0.58 eV, against a bar of 0.17", "least_change_taken_as_resolved": "0.75 eV"}}, "failed": {"barrier for electrons": "an error in a change of 0.83 eV, against a bar of 0.13 and 0.27 for predicting no change"}}, "warnings": "An alloy is one small ordered cell, the interfaces are undoped, and the atoms don't vibrate. Whether a layer could be grown, or would relax its strain, separate or take another structure, is untested. Each bulk layer keeps a centre of inversion, so a ferroelectric is calculated unpolarised. The superlattice's free planes can polarise. In five junctions with a titanate, barring their moves in the plane changed the r²SCAN line-up by up to 0.05 eV. Relaxed in the DFT code's r²SCAN, eleven alloys' lattice constants lay from 0.1% below to 0.8% above the interpolated ones, so an alloy's strains can be out by that much. Two B cations in equal amounts are in rock-salt order, whose gap may be far from a random alloy's. The layers share an AO plane at one interface and a BO₂ plane at the other, and the barriers are the mean of the two. Those planes leave no charge even where the cations' valences differ, so any electron gas is left out.", "definitions": "The barrier for electrons is the second layer's conduction edge less the first's, and that for holes is the first's valence edge less the second's. Of the four methods, the last is the result, and the only one that the check against measurements speaks of. The substrate only sets the lattice in the plane. Strain is positive under tension, against a lattice that in an alloy is interpolated linearly between calculated ones.", "barriers_from_the_first_layer_into_the_second_eV": {"r²SCAN": {"electrons": -1.259, "holes": -0.189}, "HSE06": {"electrons": -1.442, "holes": -0.427}, "dielectric-dependent hybrid": {"electrons": -1.506, "holes": -0.537}, "that hybrid with spin–orbit coupling": {"electrons": -1.631, "holes": -0.536}}, "calculated_alignment": "straddling (type I)", "layers": [{"material": "LaSc₀.₅In₀.₅O₃", "is_an_ordered_model_of_an_alloy": true, "strains_along_the_cell_vectors_in_the_plane_percent": [0.0, 0.0], "principal_strains_in_the_plane_percent": [0.0, 0.0], "strain_along_the_growth_percent": -0.08, "mean_bonds_A": {"In–O": 2.168, "Sc–O": 2.104}, "mean_B_O_B_angles_degrees": {"in the plane": 147.2, "across the plane": 144.9}, "electronic_permittivity_r2scan": 4.52, "share_of_exact_exchange": 0.221, "orbitals_of_the_edges_r2scan": {"valence": {"O 2p": 0.948, "In 4d": 0.014, "La 5p": 0.025, "La 5d": 0.007}, "conduction": {"O 2s": 0.029, "O 2p": 0.041, "In 5p": 0.042, "Sc 3d": 0.339, "La 5d": 0.276, "La 4f": 0.268}}, "gap_eV": {"r²SCAN": 4.751, "HSE06": 5.905, "dielectric-dependent hybrid": 6.361, "that hybrid with spin–orbit coupling": 6.361}, "structure_before_relaxing_A": {"symbols": ["O", "O", "O", "O", "O", "O", "O", "O", "O", "O", "O", "O", "In", "Sc", "Sc", "In", "La", "La", "La", "La"], "cell": [[5.786, 0.0, 0.0], [0.0, 5.786, 0.0], [0.0, 0.0, 8.182]], "positions": [[1.30185, 1.59115, -0.204566], [4.19485, 1.30185, 0.204566], [1.59115, 4.48415, -0.204566], [4.48415, 4.19485, 0.204566], [0.289277, 0.0, 2.0455], [2.603723, 2.893, 2.0455], [1.30185, 1.59115, 4.295566], [4.19485, 1.30185, 3.886434], [1.59115, 4.48415, 4.295566], [4.48415, 4.19485, 3.886434], [-0.289277, 0.0, 6.1365], [3.182277, 2.893, 6.1365], [0.0, 0.0, 0.0], [2.893, 2.893, 0.0], [0.0, 0.0, 4.091], [2.893, 2.893, 4.091], [2.893, 0.0, 2.0455], [0.0, 2.893, 2.0455], [2.893, 0.0, 6.1365], [0.0, 2.893, 6.1365]]}, "structure_after_relaxing_A": {"symbols": ["O", "O", "O", "O", "O", "O", "O", "O", "O", "O", "O", "O", "In", "Sc", "Sc", "In", "La", "La", "La", "La"], "cell": [[5.786, 0.0, 0.0], [0.0, 5.786, 0.0], [-0.00508, 0.0, 8.175417]], "positions": [[1.192541, 1.745081, 7.727434], [4.040841, 1.192529, 0.468672], [1.740079, 4.593471, 7.706745], [4.58838, 4.040919, 0.447983], [0.609466, 0.213451, 2.078834], [2.280994, 3.106451, 2.008875], [1.145301, 1.700471, 4.55638], [4.08808, 1.147919, 3.639725], [1.69284, 4.638081, 4.535691], [4.635619, 4.085529, 3.619037], [5.171454, -0.213451, 6.096583], [3.499926, 2.679549, 6.166542], [-0.0, -0.0, 0.0], [2.893, 2.893, 0.0], [-0.00254, -0.0, 4.087708], [2.89046, 2.893, 4.087708], [2.955692, -0.253078, 2.049441], [-0.065232, 2.639922, 2.038267], [2.825228, 0.253078, 6.125976], [0.060152, 3.146078, 6.137149]]}}, {"material": "Ba₀.₅Pb₀.₅ZrO₃", "is_an_ordered_model_of_an_alloy": true, "strains_along_the_cell_vectors_in_the_plane_percent": [-1.87, -1.87], "principal_strains_in_the_plane_percent": [-1.87, -1.87], "strain_along_the_growth_percent": 1.92, "mean_bonds_A": {"Zr–O": 2.097}, "mean_B_O_B_angles_degrees": {"in the plane": 161.2, "across the plane": 165.0}, "electronic_permittivity_r2scan": 5.16, "share_of_exact_exchange": 0.194, "orbitals_of_the_edges_r2scan": {"valence": {"O 2p": 0.774, "Pb 6s": 0.218}, "conduction": {"O 2p": 0.017, "Zr 4d": 0.947, "Pb 6p": 0.031}}, "gap_eV": {"r²SCAN": 3.303, "HSE06": 4.036, "dielectric-dependent hybrid": 4.318, "that hybrid with spin–orbit coupling": 4.193}, "structure_before_relaxing_A": {"symbols": ["O", "O", "O", "O", "O", "O", "O", "O", "O", "O", "O", "O", "Zr", "Zr", "Zr", "Zr", "Ba", "Pb", "Ba", "Pb"], "cell": [[5.786, 0.0, 0.0], [0.0, 5.786, 0.0], [0.0, 0.0, 8.433763]], "positions": [[1.30185, 1.59115, -0.210824], [4.19485, 1.30185, 0.210824], [1.59115, 4.48415, -0.210824], [4.48415, 4.19485, 0.210824], [0.289328, 0.0, 2.108441], [2.603672, 2.893, 2.108441], [1.30185, 1.59115, 4.427706], [4.19485, 1.30185, 4.006058], [1.59115, 4.48415, 4.427706], [4.48415, 4.19485, 4.006058], [-0.289328, 0.0, 6.325322], [3.182328, 2.893, 6.325322], [0.0, 0.0, 0.0], [2.893, 2.893, 0.0], [0.0, 0.0, 4.216882], [2.893, 2.893, 4.216882], [2.893, 0.0, 2.108441], [0.0, 2.893, 2.108441], [2.893, 0.0, 6.325322], [0.0, 2.893, 6.325322]]}, "structure_after_relaxing_A": {"symbols": ["O", "O", "O", "O", "O", "O", "O", "O", "O", "O", "O", "O", "Zr", "Zr", "Zr", "Zr", "Ba", "Pb", "Ba", "Pb"], "cell": [[5.786, 0.0, 0.0], [0.0, 5.786, 0.0], [0.0, 0.0, 8.49876]], "positions": [[1.242393, 1.650655, 8.260451], [4.126359, 1.233328, 0.000285], [1.659641, 4.552672, 8.498475], [4.543607, 4.135345, 0.238309], [0.131394, 0.246204, 2.12469], [2.646225, 2.761933, 2.12469], [1.242393, 1.650655, 4.487689], [4.126359, 1.233328, 4.249095], [1.659641, 4.552672, 4.249665], [4.543607, 4.135345, 4.011071], [5.654606, -0.246204, 6.37407], [3.139775, 3.024067, 6.37407], [0.0, 0.0, 0.0], [2.893, 2.893, 0.0], [0.0, 0.0, 4.24938], [2.893, 2.893, 4.24938], [2.950789, -0.057891, 2.12469], [0.128667, 2.763997, 2.12469], [2.835211, 0.057891, 6.37407], [-0.128667, 3.022003, 6.37407]]}}], "superlattice": {"thicknesses_A": {"Ba₀.₅Pb₀.₅ZrO₃": 23.4, "LaSc₀.₅In₀.₅O₃": 26.6}, "atoms_held": [1, 3, 6, 8, 11, 14, 17, 20, 23, 26, 29, 31, 34, 36, 39, 42, 45, 48, 51, 53, 56, 59, 63, 66, 70, 73, 76, 79, 82, 85, 89, 92, 95, 98, 102, 105, 108, 111, 115, 118], "structure_before_relaxing_A": {"symbols": ["O", "O", "O", "O", "O", "O", "O", "O", "O", "O", "O", "O", "O", "O", "O", "O", "O", "O", "O", "O", "O", "O", "O", "O", "O", "O", "O", "O", "O", "O", "O", "O", "O", "Zr", "Zr", "Zr", "Zr", "Zr", "Zr", "Zr", "Zr", "Zr", "Zr", "Zr", "Ba", "Ba", "Ba", "Pb", "Pb", "Pb", "Ba", "Ba", "Pb", "Pb", "Pb", "O", "O", "O", "O", "O", "O", "O", "O", "O", "O", "O", "O", "O", "O", "O", "O", "O", "O", "O", "O", "O", "O", "O", "O", "O", "O", "O", "O", "O", "O", "O", "O", "O", "O", "O", "O", "O", "O", "O", "In", "In", "In", "Sc", "Sc", "Sc", "Sc", "Sc", "Sc", "Sc", "In", "In", "In", "La", "La", "La", "La", "La", "La", "La", "La", "La", "La", "La", "La", "La"], "cell": [[5.786, 0.0, 0.0], [0.0, 5.786, 0.0], [-0.01651, 0.0, 49.941695]], "positions": [[1.225883, 1.650655, 49.703386], [1.242393, 1.650655, 8.260451], [1.242393, 1.650655, 16.759211], [4.126359, 1.233328, 8.499045], [4.126359, 1.233328, 16.997805], [1.643131, 4.552672, 49.94141], [1.659641, 4.552672, 8.498475], [1.659641, 4.552672, 16.997235], [4.543607, 4.135345, 8.737069], [4.543607, 4.135345, 17.235829], [0.131394, 0.246204, 2.12469], [0.131394, 0.246204, 10.62345], [0.131394, 0.246204, 19.12221], [2.646225, 2.761933, 2.12469], [2.646225, 2.761933, 10.62345], [2.646225, 2.761933, 19.12221], [1.242393, 1.650655, 4.487689], [1.242393, 1.650655, 12.986449], [1.242393, 1.650655, 21.485209], [4.126359, 1.233328, 4.249095], [4.126359, 1.233328, 12.747855], [4.126359, 1.233328, 21.246615], [1.659641, 4.552672, 4.249665], [1.659641, 4.552672, 12.748425], [1.659641, 4.552672, 21.247185], [4.543607, 4.135345, 4.011071], [4.543607, 4.135345, 12.509831], [4.543607, 4.135345, 21.008591], [5.654606, 5.539796, 6.37407], [5.654606, 5.539796, 14.87283], [3.139775, 3.024067, 6.37407], [3.139775, 3.024067, 14.87283], [3.139775, 3.024067, 23.37159], [-0.0, -0.0, 0.0], [-0.0, -0.0, 8.49876], [-0.0, -0.0, 16.99752], [2.893, 2.893, 8.49876], [2.893, 2.893, 16.99752], [-0.0, -0.0, 4.24938], [-0.0, -0.0, 12.74814], [-0.0, -0.0, 21.2469], [2.893, 2.893, 4.24938], [2.893, 2.893, 12.74814], [2.893, 2.893, 21.2469], [2.950789, 5.728109, 2.12469], [2.950789, 5.728109, 10.62345], [2.950789, 5.728109, 19.12221], [0.128667, 2.763997, 2.12469], [0.128667, 2.763997, 10.62345], [0.128667, 2.763997, 19.12221], [2.835211, 0.057891, 6.37407], [2.835211, 0.057891, 14.87283], [5.657333, 3.022003, 6.37407], [5.657333, 3.022003, 14.87283], [5.657333, 3.022003, 23.37159], [1.196351, 1.745081, 24.967461], [1.191271, 1.745081, 33.142878], [1.186191, 1.745081, 41.318295], [4.039571, 1.192529, 25.884116], [4.034491, 1.192529, 34.059533], [4.029411, 1.192529, 42.23495], [4.040841, 1.192529, 0.468672], [1.743889, 4.593471, 24.946772], [1.738809, 4.593471, 33.122189], [1.733729, 4.593471, 41.297606], [4.58711, 4.040919, 25.863427], [4.58203, 4.040919, 34.038844], [4.57695, 4.040919, 42.214261], [4.58838, 4.040919, 0.447983], [0.608196, 0.213451, 27.494278], [0.603116, 0.213451, 35.669695], [0.598036, 0.213451, 43.845112], [2.279724, 3.106451, 27.424319], [2.274644, 3.106451, 35.599736], [2.269564, 3.106451, 43.775153], [1.144031, 1.700471, 29.971824], [1.138951, 1.700471, 38.147241], [1.133871, 1.700471, 46.322658], [4.08681, 1.147919, 29.055169], [4.08173, 1.147919, 37.230586], [4.07665, 1.147919, 45.406003], [1.69157, 4.638081, 29.951135], [1.68649, 4.638081, 38.126552], [1.68141, 4.638081, 46.301969], [4.634349, 4.085529, 29.034481], [4.629269, 4.085529, 37.209898], [4.624189, 4.085529, 45.385315], [5.175264, 5.572549, 23.33661], [5.170184, 5.572549, 31.512027], [5.165104, 5.572549, 39.687444], [5.160024, 5.572549, 47.862861], [3.498656, 2.679549, 31.581986], [3.493576, 2.679549, 39.757403], [3.488496, 2.679549, 47.93282], [-0.00127, -0.0, 25.415444], [-0.00635, -0.0, 33.590861], [-0.01143, -0.0, 41.766278], [2.89173, 2.893, 25.415444], [2.88665, 2.893, 33.590861], [2.88157, 2.893, 41.766278], [2.893, 2.893, 0.0], [-0.00381, -0.0, 29.503152], [-0.00889, -0.0, 37.678569], [-0.01397, -0.0, 45.853986], [2.88919, 2.893, 29.503152], [2.88411, 2.893, 37.678569], [2.87903, 2.893, 45.853986], [2.954422, 5.532922, 27.464885], [2.949342, 5.532922, 35.640302], [2.944262, 5.532922, 43.815719], [5.719498, 2.639922, 27.453711], [5.714418, 2.639922, 35.629128], [5.709338, 2.639922, 43.804545], [2.829038, 0.253078, 23.366003], [2.823958, 0.253078, 31.54142], [2.818878, 0.253078, 39.716837], [2.813798, 0.253078, 47.892254], [0.058882, 3.146078, 31.552593], [0.053802, 3.146078, 39.72801], [0.048722, 3.146078, 47.903427]]}, "structure_after_relaxing_A": {"symbols": ["O", "O", "O", "O", "O", "O", "O", "O", "O", "O", "O", "O", "O", "O", "O", "O", "O", "O", "O", "O", "O", "O", "O", "O", "O", "O", "O", "O", "O", "O", "O", "O", "O", "Zr", "Zr", "Zr", "Zr", "Zr", "Zr", "Zr", "Zr", "Zr", "Zr", "Zr", "Ba", "Ba", "Ba", "Pb", "Pb", "Pb", "Ba", "Ba", "Pb", "Pb", "Pb", "O", "O", "O", "O", "O", "O", "O", "O", "O", "O", "O", "O", "O", "O", "O", "O", "O", "O", "O", "O", "O", "O", "O", "O", "O", "O", "O", "O", "O", "O", "O", "O", "O", "O", "O", "O", "O", "O", "O", "In", "In", "In", "Sc", "Sc", "Sc", "Sc", "Sc", "Sc", "Sc", "In", "In", "In", "La", "La", "La", "La", "La", "La", "La", "La", "La", "La", "La", "La", "La"], "cell": [[5.786, 0.0, 0.0], [0.0, 5.786, 0.0], [-0.01651, 0.0, 49.941695]], "positions": [[1.250609, 1.612624, 49.497516], [1.242393, 1.650655, 8.260451], [1.252252, 1.635722, 16.746842], [4.126359, 1.233328, 8.499045], [4.138889, 1.244957, 17.058082], [1.64013, 4.550083, 49.518294], [1.659641, 4.552672, 8.498475], [1.659082, 4.548966, 16.95346], [4.543607, 4.135345, 8.737069], [4.545229, 4.126289, 17.25076], [0.205653, -0.119227, 2.109609], [0.131394, 0.246204, 10.62345], [0.214974, 0.174044, 19.128039], [2.661337, 2.885552, 2.120342], [2.646225, 2.761933, 10.62345], [2.566068, 2.835809, 19.13606], [1.308666, 1.561553, 4.492345], [1.242393, 1.650655, 12.986449], [1.319457, 1.605203, 21.600287], [4.142605, 1.226213, 4.169097], [4.126359, 1.233328, 12.747855], [4.126244, 1.218493, 21.103916], [1.630064, 4.509507, 4.335737], [1.659641, 4.552672, 12.748425], [1.756458, 4.62848, 21.562142], [4.548643, 4.114553, 4.016719], [4.543607, 4.135345, 12.509831], [4.590186, 4.120608, 20.873581], [5.61626, 5.538608, 6.372003], [5.654606, 5.539796, 14.87283], [3.180352, 3.008034, 6.373261], [3.139775, 3.024067, 14.87283], [3.316229, 2.75299, 23.31368], [-0.023785, 0.052098, 0.014069], [0.0, 0.0, 8.49876], [0.004906, -0.006246, 17.009383], [2.893, 2.893, 8.49876], [2.871697, 2.894497, 17.004899], [-0.00071, 0.026735, 4.261676], [0.0, 0.0, 12.74814], [-0.006049, -0.002198, 21.270994], [2.84934, 2.889364, 4.206073], [2.893, 2.893, 12.74814], [2.949411, 2.924088, 21.268395], [2.907747, 5.746563, 2.126926], [2.950789, 5.728109, 10.62345], [2.935338, 5.728921, 19.126716], [-0.065987, 3.101391, 2.147346], [0.128667, 2.763997, 10.62345], [0.050001, 2.775078, 19.065461], [2.833334, 0.061931, 6.372686], [2.835211, 0.057891, 14.87283], [5.617785, 3.055483, 6.372683], [5.657333, 3.022003, 14.87283], [5.852095, 2.9594, 23.418449], [1.240791, 1.705528, 25.009709], [1.191271, 1.745081, 33.142878], [1.188703, 1.744978, 41.31912], [4.055258, 1.182625, 25.781353], [4.034491, 1.192529, 34.059533], [4.034587, 1.198401, 42.248495], [4.077905, 1.15275, 0.112615], [1.858419, 4.676757, 25.025856], [1.738809, 4.593471, 33.122189], [1.733604, 4.594061, 41.299869], [4.600687, 4.042804, 25.861366], [4.58203, 4.040919, 34.038844], [4.575828, 4.045622, 42.223812], [4.644167, 4.045666, 0.236258], [0.605946, 0.205509, 27.490446], [0.603116, 0.213451, 35.669695], [0.597945, 0.216415, 43.848189], [2.296953, 3.095526, 27.410077], [2.274644, 3.106451, 35.599736], [2.269466, 3.106871, 43.775922], [1.152455, 1.696314, 29.963393], [1.138951, 1.700471, 38.147241], [1.119562, 1.70494, 46.324774], [4.097699, 1.14954, 29.02504], [4.08173, 1.147919, 37.230586], [4.06384, 1.130975, 45.445535], [1.696455, 4.631662, 29.946975], [1.68649, 4.638081, 38.126552], [1.686566, 4.648833, 46.294823], [4.647549, 4.075476, 29.024999], [4.629269, 4.085529, 37.209898], [4.632724, 4.079758, 45.402578], [5.27486, 5.727947, 23.286517], [5.170809, 5.571926, 31.507069], [5.165104, 5.572549, 39.687444], [5.238348, 5.582096, 47.896702], [3.502018, 2.674989, 31.578046], [3.493576, 2.679549, 39.757403], [3.443829, 2.737851, 47.909303], [0.032283, -0.04622, 25.401428], [-0.00635, 0.0, 33.590861], [-0.0107, 0.001994, 41.76699], [2.897752, 2.906677, 25.400164], [2.88665, 2.893, 33.590861], [2.882226, 2.89497, 41.766548], [2.926177, 2.911041, 0.018394], [-0.000899, -0.007658, 29.492874], [-0.00889, 0.0, 37.678569], [0.004695, -0.00769, 45.851876], [2.899637, 2.891867, 29.493132], [2.88411, 2.893, 37.678569], [2.865557, 2.895672, 45.85116], [2.960148, 5.536569, 27.423866], [2.949342, 5.532922, 35.640302], [2.94879, 5.533902, 43.825671], [5.734994, 2.623845, 27.439891], [5.714418, 2.639922, 35.629128], [5.708364, 2.641535, 43.813414], [2.874531, 0.253898, 23.396487], [2.822991, 0.250658, 31.534079], [2.818878, 0.253078, 39.716837], [2.844077, 0.256018, 47.897279], [0.063488, 3.143249, 31.542322], [0.053802, 3.146078, 39.72801], [0.023643, 3.122154, 47.925477]]}}, "run_times": ["r²SCAN relaxation of a strained layer in the DFT code, 4 runs (20 atoms): 51 to 89 s each on 16 vCPUs (AMD EPYC).", "r²SCAN bands and permittivity of a strained layer in the DFT code, 2 runs (20 atoms): 82 to 114 s each on 16 vCPUs (AMD EPYC).", "r²SCAN, HSE06, dielectric-dependent hybrid and spin–orbit levels of a strained layer in the DFT code, 2 runs (20 atoms): 217 to 229 s each on 16 vCPUs (AMD EPYC, Intel Xeon).", "r²SCAN relaxation of the superlattice (120 atoms): 273 s on 16 vCPUs (AMD EPYC)."]}